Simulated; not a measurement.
{"formula": "Zr(H2PO4)(PO4)·2H2O", "space_group": "P2_1", "property": "Bader charges", "method": {"name": "r²SCAN+rVV10, with Bader's analysis of the density", "program": "our DFT code", "known_error": "In our tests on over 100 crystals, our DFT code's and VASP's mean charges of an element differed by 0.01 e in the median, and by about 0.3 e at most, in perchlorates, where our DFT code's match a calculation with all the electrons."}, "notes": ["Sites are numbered by element in the order of the structure's list, and are given only where an element's atoms differ by 0.05 e or more.", "A Bader charge is not an oxidation state: in a salt it's usually smaller, and in an alloy it also counts how the atoms share the space.", "Our own script averages the atoms' charges, and gives any maximum of the density on a bond between two like atoms of a non-metal or metalloid to those atoms.", "The remaining notes are on the crystal's structure and ground state.", "The gap in r²SCAN+rVV10 is typically 20 to 30% too narrow, by our tests."], "caution": "The crystal's structure or ground state is in some doubt; see the notes after the results.", "values": {"mean_charges_e": {"Zr": 2.83, "H": 0.64, "P": 3.91, "O": -1.45}, "charges_of_unlike_sites_e": {"O1": -1.51, "O2": -1.53, "O3": -1.24, "O4": -1.52, "O5": -1.51, "O6": -1.22, "O7": -1.47, "O8": -1.46, "O9": -1.53, "O10": -1.5}, "mean_basin_volumes_Å3": {"Zr": 10.0, "H": 1.8, "P": 2.8, "O": 17.5}}, "structure": {"cell": {"a": 5.384, "b": 6.604, "c": 12.225, "beta": 101.04}, "sites": [["Zr", "2a", 0.1814, 0.0026, 0.369], ["H", "2a", -0.0576, 0.8523, 0.9711], ["H", "2a", 0.0051, 0.9206, 0.0948], ["H", "2a", 0.1675, 0.431, 0.2221], ["H", "2a", 0.111, 0.5953, 0.1274], ["H", "2a", 0.3535, 0.9218, 0.0385], ["H", "2a", 0.4847, 0.5933, 0.1855], ["P", "2a", 0.245, 0.5037, 0.4423], ["P", "2a", 0.3814, 0.4095, 0.8087], ["O", "2a", 0.0825, 0.4995, 0.5321], ["O", "2a", 0.1157, 0.4955, 0.775], ["O", "2a", 0.0649, 0.8334, 0.041], ["O", "2a", 0.1859, 0.3187, 0.3652], ["O", "2a", 0.1864, 0.6916, 0.3693], ["O", "2a", 0.2137, 0.4761, 0.1526], ["O", "2a", 0.3553, 0.175, 0.7958], ["O", "2a", 0.4678, 0.466, 0.9345], ["O", "2a", 0.4296, -0.0066, 0.257], ["O", "2a", 0.4752, 0.0027, 0.502]], "relaxed_in": "r²SCAN+rVV10", "starting_structure": "a measured one from the Crystallography Open Database"}, "ground_state": {"method": "r²SCAN+rVV10", "program": "our DFT code", "energy_above_hull_meV_per_atom": 14, "magnetic_order": "none"}, "notes_on_the_results": {"notes": ["The basins leave out 5% of the cell, where the density is under 0.001 electrons per bohr³.", "The remaining notes are on the crystal's structure and ground state.", "The crystal's relaxation moved far from the starting structure."]}, "run_times": {"this_property": ["Our DFT code, r²SCAN+rVV10 single point with Bader charges (38 atoms, 96 k-points): 29 s on 16 vCPUs (AMD EPYC)."]}}